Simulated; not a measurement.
{"formula": "Ta4Fe5Zn", "space_group": "P4/mmm", "property": "plasma frequency and Fermi velocity", "method": {"name": "r²SCAN", "program": "The DFT code and BoltzTraP2 26.3.1", "known_error": "In our tests on 28 metals, its plasma frequencies missed the measured ones by 13% in the median and were mostly too high, most of all in the magnets Fe and FeSn, at 1.7 and 2.6 times the measured."}, "notes": ["BoltzTraP2 interpolated the bands from 3472 irreducible k-points. The sums over the Fermi surface are at 300 K, without spin–orbit coupling. The plasma frequency is Drude's, unscreened. All electrons are taken to have one mean free path λ, which isn't calculated. Correlations that make electrons heavier are left out.", "These are the figures of the magnetic order that is given, and can change much with that order.", "The remaining notes are on the crystal's structure and ground state.", "r²SCAN puts the magnetic metals Cr, Fe and Co too low in energy beside many of their compounds, so one that has been made can seem unstable, most of all where that element is among its competing phases.", "r²SCAN can give a metal moments that are too large, or that the real one lacks, and can choose the wrong order."], "caution": "The crystal's structure or ground state is in some doubt; see the notes after the results.", "structure": {"cell": {"a": 3.065, "c": 14.824}, "sites": [["Ta", "2g", 0, 0, 0.1036], ["Ta", "2g", 0, 0, 0.3116], ["Fe", "1c", 0.5, 0.5, 0], ["Fe", "2h", 0.5, 0.5, 0.2066], ["Fe", "2h", 0.5, 0.5, 0.406], ["Zn", "1b", 0, 0, 0.5]], "relaxed_in": "r²SCAN", "starting_structure": "a guess, made by putting other elements into a known structure and scaling its cell"}, "values": {"plasma_frequency_eV": 2.43, "rms_fermi_velocity_1e5_m_per_s": 2.55, "resistivity_times_mean_free_path_1e-16_ohm_m2": 25.4, "lowest_plasma_frequency_eV": 0.77, "highest_plasma_frequency_eV": 2.93, "resistivity_times_mean_free_path_along_best_axis_1e-16_ohm_m2": 17.7, "resistivity_times_mean_free_path_along_worst_axis_1e-16_ohm_m2": 199}, "ground_state": {"method": "r²SCAN", "program": "dft", "energy_above_hull_meV_per_atom": 86, "magnetic_order": "antiferromagnetic"}, "notes_on_the_results": {"notes": ["The plasma frequency is 2.93 eV in the ab plane and 0.77 along c, with a root mean square of 2.43. On their own k-mesh, these sums have 0.48 states per eV and atom at the Fermi level.", "The resistivity times λ is 17.7 × 10⁻¹⁶ Ω m² in the ab plane and 199 along c, with a harmonic mean of 25.4.", "The remaining notes are on the crystal's structure and ground state.", "Against the structure on which the magnetic orders were first compared, the lowest one's relaxation strains the crystal by up to 1.1% and shifts atoms by up to 0.12 Å."]}, "run_times": {"this_property": ["r²SCAN single point with band energies, 26 runs (20 atoms, 338 k-points, spin-polarised): from 32 s (bands at 45 k-points) to 2.0 min (bands at 316 k-points) on 16 vCPUs (AMD EPYC), summing to 39 min.", "BoltzTraP2, band interpolation and Boltzmann transport, 5 runs (20 atoms, 32 bands): from 4 s (45 irreducible k-points) to 25 s (1,380 irreducible k-points) on 4 vCPUs (AMD EPYC), summing to 47 s.", "BoltzTraP2, band interpolation and Boltzmann transport (20 atoms, 32 bands, 3,472 irreducible k-points): 2.0 min on 32 vCPUs (AMD EPYC).", "Together these used 11 vCPU-hours."]}}